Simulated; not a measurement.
{"formula": "Sc2(SeO3)3", "space_group": "P6_3/m", "property": "point defect", "of": {"defect": "interstitial H"}, "method": {"name": "r²SCAN supercell at one k-point, searched from several starting structures in PBEsol, corrected for its size, and set against HSE06's band edges", "program": "VASP 6.6.1, with our DFT code for the band edges and the permittivity, and pydefect 0.10.1 for the correction"}, "notes": ["Charges from +1 to −1 were calculated, in a supercell of 84 atoms whose images lie 11.2 Å apart. There, at one mean-value k-point, away from Γ, VASP relaxed ten defect structures with PBEsol, and then, with r²SCAN, the best at each charge that the defect held. A relaxation stops, often at its first step in the second functional, once it is predicted to gain under 4 meV more in the first or 8 meV in the second, and that gain is counted. One that runs out of steps may have up to 50 meV left. The size correction (after Kumagai and Oba) uses a static permittivity of 7.5 to 9.1 by axis.", "Only its likeliest places were calculated, so a lower one may have been missed. Only the nearest neighbours are listed, so longer bonds may be left out.", "The remaining notes are on the crystal's structure and ground state.", "The gap in r²SCAN is typically 20 to 30% too narrow, by our tests."], "caution": "Some of these results are doubtful; see the notes after them.", "values": {"stable_charges": null, "transition_levels": null, "formation_energy_with_fermi_level_at_valence_band_top_eV": null, "formation_energy_with_fermi_level_in_mid_gap_eV": null}, "structure": {"cell": {"a": 8.187, "c": 7.671}, "sites": [["Sc", "4f", "1/3", "2/3", 0.0449], ["Se", "6h", 0.3018, 0.0319, 0.25], ["O", "6h", 0.1275, 0.509, 0.25], ["O", "12i", 0.1678, 0.7489, 0.5783]], "relaxed_in": "r²SCAN", "starting_structure": "a measured one from the Crystallography Open Database"}, "ground_state": {"method": "r²SCAN", "program": "our DFT code", "energy_above_hull_meV_per_atom": 0, "magnetic_order": "none"}, "notes_on_the_results": {"notes": ["The band edges are HSE06's, by our DFT code, 5.7 eV apart. Aligned by the mean electrostatic potential, HSE06's valence-band top lies 0.63 eV below r²SCAN's, and its conduction-band bottom 0.58 eV above r²SCAN's, whose gap is 4.50 eV with the supercell's settings. Unless it is said below, a deep level stays put while those edges move, so its depth changes by that edge's shift.", "The defect's levels aren't settled, since at a charge of −1 the whole cell rearranged. Started from the same rearrangement, the perfect supercell gains nothing that matters in PBEsol, so the rearrangement is the defect's own, and reaches too far for this cell.", "The study goes on without counting those runs of the defect, so none of the numbers below is settled. As the Fermi level rises through the gap, the defect's charge goes from +1 to 0, then −1. (+1/0) lies 3.52 eV above the valence-band top and 2.20 eV below the conduction-band bottom. (0/−1) lies 4.22 eV above the valence-band top and 1.49 eV below the conduction-band bottom. A missing state could only deepen the donor level.", "At a charge of +1, it has 1 O at 1.04 Å. At a charge of 0, with one unpaired electron and 58% of the atoms' spin on one Se, it has 1 O at 0.98 Å. At a charge of −1, it has 1 Se at 1.52 Å.", "Formation energy, not settled: 0.97 eV with the Fermi level in mid-gap (−1.89 eV at the valence-band top and 0.13 eV at the conduction-band bottom), under the conditions of growth that favour the defect most, with a chemical potential, counted from the element at 0 K, of −0.95 eV for H, in equilibrium with elemental Se, solid Sc(SeO₃)(OH) (structure by analogy) and solid Sc₂(SeO₃)₃·3H₂O from the Materials Project. Steam and other gaseous compounds are counted only as solids at 0 K, so in a crystal that hydrogen reduces easily the true energy is higher. Where the energy is below zero, the defect would form until it had moved the Fermi level. From H₂ gas at 1000 K and 1 bar, whatever else that would form, H⁺ costs −2.13 eV with the Fermi level at the valence-band top.", "At a charge of 0 the defect can capture a hole from the valence-band top, which frees 3.52 eV. Its luminescence isn't settled, since its levels aren't, so these numbers are only for information. The atoms then move, by 5.9 amu^½ Å in mass-weighted distance, and give 1.94 eV to phonons, so the emission peaks at 1.58 eV. Of that relaxation, 0.29 eV is the correction for the cell's size, mostly for the ions' polarisation beyond it. The motion and its forces are only those within the cell. By the forces that set off that motion, the phonons' mean energy is 51 meV, and so the Huang–Rhys factor is 38. That makes the band 0.74 eV wide at half its height in the cold, and 0.85 eV at 300 K. The two states' parabolas cross 0.32 eV up, which is the classical barrier to capture without light. Any error in HSE06's gap passes into these energies.", "At a charge of −1 at least one starting structure didn't settle, or rearranged the whole cell, and is left out.", "These further numbers aren't settled. Another state at a charge of −1 isn't counted, since the whole cell rearranged. If it is counted, then by r²SCAN's own states, at +1, 0 and −1, (+1/−1) lies 2.22 eV below the conduction-band bottom."], "on_the_method": {"known_error": "This sort of defect wasn't checked systematically, but donors' levels deeper than 0.1 eV were 0.4 eV from measured ones on average, and anion vacancies' 0.6 eV; formation energies were 0.5 eV off for Schottky and Frenkel pairs, nearly all in halides, and a like calculation of neutral oxygen vacancies was 0.8 eV off."}}, "run_times": {"this_property": ["Our DFT code, r²SCAN single point (28 atoms, 3×3×3 k-mesh): 9 s on 4 vCPUs (Intel Xeon 6975P-C).", "Our DFT code, HSE06 single point with band energies (28 atoms, 3×3×3 k-mesh, bands at 1 k-point): 2.0 min on 16 vCPUs (Intel Xeon).", "Our DFT code, r²SCAN single point with band energies (28 atoms, 4×4×4 k-mesh, bands at 4 k-points): 30 s on 4 vCPUs (Intel Xeon).", "Our DFT code, r²SCAN DFPT Γ-point phonons, permittivity and Born charges with their ground state (28 atoms, 3×3×3 k-mesh, further k-points of its own for the field's response): 78 s on 16 vCPUs (AMD EPYC).", "pydefect, finite-size charge corrections, 13 runs: 2 to 3 s each on 4 vCPUs (AMD EPYC), summing to 31 s.", "Its runs, timed or not, include those on the perfect crystal, and any on an element, but not those behind its hull of competing phases."]}}